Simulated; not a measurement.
{"formula": "Na5GeAs3", "space_group": "P2_1/c", "property": "band gap", "method": {"name": "HSE06, without phonons or spin–orbit coupling, but for the values that name the coupling", "program": "dft", "known_error": "In our tests on 150 semiconductors to which it gave 1 to 4 eV, HSE06 missed the measured gap by 0.3 eV on average, and was up to about 1 eV too narrow in ionic ones."}, "values": {"band_gap_eV": 1.27, "gap_type": "direct", "valence_top_at": "Γ", "conduction_bottom_at": "Γ", "least_direct_gap_eV": 1.27, "band_gap_with_spin_orbit_eV": 1.23}, "structure": {"cell": {"a": 8.282, "b": 7.527, "c": 15.771, "beta": 121.61}, "sites": [["Na", "4e", 0.0035, 0.1632, 0.0809], ["Na", "4e", 0.0797, 0.0044, 0.7578], ["Na", "4e", 0.2624, 0.5179, 0.0868], ["Na", "4e", 0.3154, 0.6463, 0.7421], ["Na", "4e", 0.4153, 0.0351, 0.0852], ["Ge", "4e", 0.341, 0.1438, 0.4122], ["As", "4e", 0.072, 0.235, 0.9182], ["As", "4e", 0.3427, 0.6903, 0.9329], ["As", "4e", 0.359, 0.2396, 0.2697]], "relaxed_in": "r²SCAN", "starting_structure": "a measured one from the Crystallography Open Database"}, "ground_state": {"method": "r²SCAN", "program": "dft", "energy_above_hull_meV_per_atom": 0, "band_gap_eV": 1.02, "magnetic_order": "none"}, "notes_on_the_results": {"notes": ["The gap with spin–orbit coupling is HSE06's, less the 0.04 eV that the coupling takes from the gap in r²SCAN on this structure."]}, "run_times": {"this_property": ["HSE06 single point with band energies (36 atoms, 12 k-points, bands at 7 k-points): 54 s on 32 vCPUs (AMD EPYC).", "r²SCAN+SOC single point with band energies (36 atoms, 18 k-points, with a search for the band edges over many further k-points): 41 s on 16 vCPUs (AMD EPYC).", "Together these used 40 vCPU-minutes.", "Of these, the runs added for a study of the band edges with spin–orbit coupling (methods run: r²SCAN+SOC) used 11 vCPU-minutes.", "A calculation may also rest on runs that weren't added for it."]}}